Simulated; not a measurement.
{"fragment": "cyclo[C(CH)CCHCHCH]", "formula": "C6H4", "face": "Al₃Sc(111)", "about": "Part of a network of reactions for the thermal atomic layer deposition of Al3Sc on itself. The slab was cut from the crystal at rev-vdW-DF2's lattice (a = 4.094 Å), and is 7.3 Å thick, with its lowest 50% of atoms held and Al and Sc outermost. In rev-vdW-DF2 it had the lowest surface energy of 9 endings of 5 low-index faces that aren't polar, each in its smallest cell, at chemical potentials midway between those of the film's equilibria with its two neighbouring solids. In rev-vdW-DF2's tests of this slab with Cl, CO and an adatom, a finer k-mesh than the energies' moved an energy of adsorption by up to 0.03 eV (2.3%), a wider cell (where the site was the same) by 0.04 eV (2.8%), and more held layers by 0.11 eV (7.6%), where the percentages are of those energies' mean size.", "method": "Plane-wave PAW DFT. rev-vdW-DF2 made the structures and vibrations, from starts that learned potentials proposed, and r²SCAN+rVV10, optB88-vdW and RPBE are single points on those structures. optB88-vdW is close kin to rev-vdW-DF2, so their agreement shows little, and RPBE has no dispersion, so it binds large fragments too weakly. A star marks what is adsorbed. Each fragment is alone in its cell on a clean face, where a film that grows is crowded and rough. Energies are electronic, with no zero-point energy unless they say so. The slab is Al48Sc16, with its lowest 32 atoms held, in a cell of 1.16 nm² by 25 Å, with a dipole correction. Its k-mesh is 2×2 shifted for structures and 3×3 shifted for energies, which are extrapolated from a Gaussian smearing of 0.2 eV. Each energy had a search for lower electronic states. rev-vdW-DF2's also tested for a magnet, and the other methods have spin only where it found one. Free molecules and solids were relaxed in rev-vdW-DF2 too, in cells and meshes of their own, and each method has one cutoff for them and the slab. Atoms count as bonded within 1.22 times the sum of their covalent radii plus 0.1 Å, and hollows of different stacking aren't told apart. Wavenumbers are with the slab held still, so by the reduced mass the stretch of a bond to one of its atoms is too low, by up to about half where that atom is much the lighter.", "search": "The learned potential PET-MAD relaxed 112 starts, which were made by docking it at random sites. It then tried 96 changes to the lowest. Another learned potential relaxed 144 more starts. DFT relaxed 3 of the proposed structures.", "known_errors": ["Against 9 binding energies of H, O and small molecules on Ru, Rh and Ir, derived from measurements, the mean absolute error was 0.33 eV (29% of the mean size) in rev-vdW-DF2, 0.49 (43%) in r²SCAN+rVV10, 0.33 (29%) in optB88-vdW and 0.29 (25%) in RPBE. In rev-vdW-DF2, all of them were too strong. RPBE's error is mostly that of NH₃ and two alkanes, which it binds too weakly or not at all. In rev-vdW-DF2, 7 differences between them of over 0.2 eV (0.61 on average) were 25% off, and 100% had the right sign. So rev-vdW-DF2 missed our pass mark (0.2 eV and 25%, with differences under 50% off and 85% right in sign). Trends between faces are barely tested. No measured case had a halogen, a precursor or a large ligand, or was on Mo or a compound.", "A random 75 early fragments were searched again, about three times as hard and from another seed. In rev-vdW-DF2 that found a state over 0.1 eV lower (3% of a mean formation energy) in 6 of them, by at most 0.8 eV. The larger ones among them had had about 50 to 65 starts on PET-MAD, where later ones have 112."], "first_starts_that_became_something_else_on_PET-MAD": {"cyclo[C(CH)CCCHCH]* + H*": 1}, "formation_energy_eV": {"reaction": "6 CH4(g) → cyclo[C(CH)CCHCHCH]* + 10 H2(g)", "rev-vdW-DF2": 6.39, "r²SCAN+rVV10": 7.27, "optB88-vdW": 6.3, "RPBE": 8.2, "range": "1.90 eV, 27% of their mean size (0.97 eV without RPBE)", "signs": "agree"}, "in_rev-vdW-DF2": {"bonded": "C to 2 Al and 1 Sc (×2); H to 1 Sc; C to 1 Al; C to 1 Sc", "bonds_to_the_slab_Å": {"C1–Al(s)": [2.11, 2.12], "C1–Sc(s)": [2.25], "H2–Sc(s)": [2.22], "C3–Al(s)": [2.27], "C4–Al(s)": [2.04, 2.25], "C4–Sc(s)": [2.35], "C5–Sc(s)": [2.47]}, "own_bonds_Å": {"C1–C3": 1.46, "C3–C4": 1.48, "C4–C5": 1.46, "C5–C7": 1.4, "C3–C9": 1.41, "C7–C9": 1.41}, "bader_charge_e": -2.71, "bader_charges_e": {"C1": -1.24, "C3": -0.14, "C4": -1.13, "C5": -0.2, "C7": -0.02, "C9": -0.04}, "work_function_eV": {"clean": 4.43, "with_it": 4.25}, "d_band_centre_of_the_bonded_atoms_when_clean_eV": 1.95, "largest_move_of_a_slab_atom_Å": 0.22, "wavenumbers_cm-1": "69 143 167 221 246 307 389 542 575 628 644 695 709 768 817 869 948 1032 1063 1082 1131 1216 1260 1331 1397 1437 2790 2979 3110 3126", "poses_and_their_eV_above_it_on_the_structures_mesh": [["C to 2 Al and 1 Sc (×2); H to 1 Sc; C to 1 Al; C to 1 Sc", 0.0], ["C to 2 Al and 1 Sc (×2); H to 1 Sc; C to 1 Al; C to 1 Sc", 0.03], ["C to 2 Al and 1 Sc; C to 1 Al and 1 Sc (×2); C to 1 Sc (×3)", 0.06]], "structure_Å": "C1 0.00 0.00 1.22; H2 -0.84 0.36 1.86; C3 1.26 0.08 1.96; C4 2.55 -0.18 1.28; C5 3.55 0.28 2.22; H6 4.64 0.10 2.14; C7 2.92 0.76 3.37; H8 3.44 1.14 4.25; C9 1.53 0.64 3.22; H10 0.77 0.99 3.92; Sc(s) -1.55 0.81 -0.19; Al(s) 1.27 1.07 -0.09; Al(s) -0.20 -1.77 0.06; Sc(s) 4.14 0.84 -0.12; Al(s) 2.71 -1.78 0.00"}, "run_times": ["a search for a fragment's poses with the learned potential PET-MAD (74 atoms): 697 s on 16 vCPUs (AMD EPYC).", "relaxations with a learned potential, and not DFT (74 atoms): 25 s on one shared H100.", "rev-vdW-DF2 relaxation of a slab, 4 runs (64 to 74 atoms): 17 to 125 s each on 16 vCPUs (AMD EPYC).", "rev-vdW-DF2 single point on a slab, with a search for lower electronic states, 3 runs (64 to 74 atoms): 14 to 245 s each on 16 vCPUs (AMD EPYC).", "r²SCAN+rVV10 single point on a slab, with a search for lower electronic states, 2 runs (64 to 74 atoms): 59 to 110 s each on 16 vCPUs (AMD EPYC).", "optB88-vdW single point on a slab, with a search for lower electronic states, 2 runs (64 to 74 atoms): 23 to 37 s each on 16 vCPUs (AMD EPYC).", "RPBE single point on a slab, with a search for lower electronic states, 2 runs (64 to 74 atoms): 12 to 26 s each on 16 vCPUs (AMD EPYC).", "rev-vdW-DF2 force constants of an adsorbate by finite differences in the DFT code, 2 runs (74 atoms): 313 to 381 s each on 16 vCPUs (AMD EPYC)."]}